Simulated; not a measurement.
{"formula": "C21H14N2OS", "space_group": "P-1", "property": "electric field gradients and quadrupole couplings", "method": {"name": "r²SCAN+rVV10", "program": "dft", "known_error": "In our tests on 74 crystals, 83 quadrupole couplings of various elements lay typically 10% from the measured ones, and within 25% four times in five, though small ones can be far off."}, "notes": ["The gradients are for atoms at rest. Vzz is the tensor's principal value of largest size. A coupling is the size of eQVzz/h, for the isotope's tabulated quadrupole moment Q (Stone, IAEA, INDC(NDS)-0833, 2021). A site's number counts its element's sites in the structure's order.", "Our tests had no ²H, and no ¹⁴N in a molecule. Where water or a CH₃, NH₃ or NH₄ group turns, a measured coupling is an average, and can be far smaller.", "The remaining notes are on the crystal's structure and ground state.", "In a crystal of molecules, the gap in r²SCAN+rVV10 was typically 35 to 45% narrower than by G₀W₀ in our tests."], "values": {"sites": {"C1": {"Vzz_1e21_V_per_m2": 2.43, "asymmetry": 0.68}, "C2": {"Vzz_1e21_V_per_m2": 2.77, "asymmetry": 0.22}, "C3": {"Vzz_1e21_V_per_m2": 2.95, "asymmetry": 0.17}, "C4": {"Vzz_1e21_V_per_m2": 2.98, "asymmetry": 0.1}, "C5": {"Vzz_1e21_V_per_m2": 3.01, "asymmetry": 0.12}, "C6": {"Vzz_1e21_V_per_m2": 2.9, "asymmetry": 0.27}, "C7": {"Vzz_1e21_V_per_m2": 2.79, "asymmetry": 0.35}, "C8": {"Vzz_1e21_V_per_m2": 2.96, "asymmetry": 0.14}, "C9": {"Vzz_1e21_V_per_m2": -2.65, "asymmetry": 0.25}, "C10": {"Vzz_1e21_V_per_m2": 1.85, "asymmetry": 0.29}, "C11": {"Vzz_1e21_V_per_m2": 2.23, "asymmetry": 0.48}, "C12": {"Vzz_1e21_V_per_m2": -2.6, "asymmetry": 0.04}, "C13": {"Vzz_1e21_V_per_m2": -1.86, "asymmetry": 0.54}, "C14": {"Vzz_1e21_V_per_m2": 2.79, "asymmetry": 0.73}, "C15": {"Vzz_1e21_V_per_m2": 2.78, "asymmetry": 0.13}, "C16": {"Vzz_1e21_V_per_m2": 3.32, "asymmetry": 0.04}, "C17": {"Vzz_1e21_V_per_m2": 2.3, "asymmetry": 0.73}, "C18": {"Vzz_1e21_V_per_m2": 3.17, "asymmetry": 0.02}, "C19": {"Vzz_1e21_V_per_m2": 3.81, "asymmetry": 0.18}, "C20": {"Vzz_1e21_V_per_m2": 2.9, "asymmetry": 0.17}, "C21": {"Vzz_1e21_V_per_m2": 3.16, "asymmetry": 0.39}, "H1": {"Vzz_1e21_V_per_m2": 2.88, "asymmetry": 0.06, "isotope": "2H", "quadrupole_coupling_size_MHz": 0.199, "highest_NQR_line_MHz": 0.152}, "H2": {"Vzz_1e21_V_per_m2": 2.87, "asymmetry": 0.07, "isotope": "2H", "quadrupole_coupling_size_MHz": 0.199, "highest_NQR_line_MHz": 0.152}, "H3": {"Vzz_1e21_V_per_m2": 2.86, "asymmetry": 0.07, "isotope": "2H", "quadrupole_coupling_size_MHz": 0.198, "highest_NQR_line_MHz": 0.151}, "H4": {"Vzz_1e21_V_per_m2": 2.88, "asymmetry": 0.06, "isotope": "2H", "quadrupole_coupling_size_MHz": 0.199, "highest_NQR_line_MHz": 0.152}, "H5": {"Vzz_1e21_V_per_m2": 2.83, "asymmetry": 0.07, "isotope": "2H", "quadrupole_coupling_size_MHz": 0.196, "highest_NQR_line_MHz": 0.15}, "H6": {"Vzz_1e21_V_per_m2": 2.91, "asymmetry": 0.06, "isotope": "2H", "quadrupole_coupling_size_MHz": 0.201, "highest_NQR_line_MHz": 0.154}, "H7": {"Vzz_1e21_V_per_m2": 2.86, "asymmetry": 0.06, "isotope": "2H", "quadrupole_coupling_size_MHz": 0.198, "highest_NQR_line_MHz": 0.151}, "H8": {"Vzz_1e21_V_per_m2": 2.66, "asymmetry": 0.03, "isotope": "2H", "quadrupole_coupling_size_MHz": 0.184, "highest_NQR_line_MHz": 0.14}, "H9": {"Vzz_1e21_V_per_m2": 2.9, "asymmetry": 0.07, "isotope": "2H", "quadrupole_coupling_size_MHz": 0.2, "highest_NQR_line_MHz": 0.154}, "H10": {"Vzz_1e21_V_per_m2": 2.84, "asymmetry": 0.06, "isotope": "2H", "quadrupole_coupling_size_MHz": 0.196, "highest_NQR_line_MHz": 0.15}, "H11": {"Vzz_1e21_V_per_m2": 2.82, "asymmetry": 0.04, "isotope": "2H", "quadrupole_coupling_size_MHz": 0.195, "highest_NQR_line_MHz": 0.148}, "H12": {"Vzz_1e21_V_per_m2": 2.85, "asymmetry": 0.07, "isotope": "2H", "quadrupole_coupling_size_MHz": 0.197, "highest_NQR_line_MHz": 0.151}, "H13": {"Vzz_1e21_V_per_m2": 2.81, "asymmetry": 0.07, "isotope": "2H", "quadrupole_coupling_size_MHz": 0.194, "highest_NQR_line_MHz": 0.149}, "H14": {"Vzz_1e21_V_per_m2": 2.86, "asymmetry": 0.06, "isotope": "2H", "quadrupole_coupling_size_MHz": 0.198, "highest_NQR_line_MHz": 0.151}, "O": {"Vzz_1e21_V_per_m2": -14.1, "asymmetry": 0.29, "isotope": "17O", "quadrupole_coupling_size_MHz": 8.74, "highest_NQR_line_MHz": 2.58}, "N1": {"Vzz_1e21_V_per_m2": -9.86, "asymmetry": 0.07, "Vzz_axis": "at 88° to its shortest bond (to C)", "isotope": "14N", "quadrupole_coupling_size_MHz": 4.87, "highest_NQR_line_MHz": 3.75}, "N2": {"Vzz_1e21_V_per_m2": -9.44, "asymmetry": 0.22, "Vzz_axis": "at 56° to its shortest bond (to C)", "isotope": "14N", "quadrupole_coupling_size_MHz": 4.66, "highest_NQR_line_MHz": 3.76}, "S": {"Vzz_1e21_V_per_m2": 16.7, "asymmetry": 0.47, "isotope": "33S", "quadrupole_coupling_size_MHz": 28.0, "highest_NQR_line_MHz": 14.5}}}, "structure": {"cell": {"a": 8.131, "b": 8.536, "c": 11.793, "alpha": 101.41, "beta": 101.18, "gamma": 93.73}, "sites": [["C", "2i", -0.0016, 0.1761, 0.2591], ["C", "2i", 0.0372, 0.0718, 0.1638], ["C", "2i", 0.0748, 0.3403, 0.8647], ["C", "2i", 0.1001, 0.4283, 0.7796], ["C", "2i", 0.1267, 0.28, 0.3398], ["C", "2i", 0.1613, 0.3897, 0.98], ["C", "2i", 0.1823, 0.8176, 0.7277], ["C", "2i", 0.2033, 0.0698, 0.1498], ["C", "2i", 0.2089, 0.5673, 0.8104], ["C", "2i", 0.2117, 0.9766, 0.5541], ["C", "2i", 0.2177, 0.8485, 0.6134], ["C", "2i", 0.2668, 0.9348, 0.45], ["C", "2i", 0.2761, 0.7155, 0.5546], ["C", "2i", 0.2862, 0.5884, 0.6219], ["C", "2i", 0.276, 0.5305, 0.0142], ["C", "2i", 0.2918, 0.2807, 0.3247], ["C", "2i", 0.2991, 0.6233, 0.9292], ["C", "2i", 0.3306, 0.1754, 0.2295], ["C", "2i", 0.3728, 0.5846, 0.1303], ["C", "2i", 0.4823, 0.7222, 0.1569], ["C", "2i", 0.4933, 0.8061, 0.0667], ["H", "2i", -0.0162, 0.2345, 0.8381], ["H", "2i", 0.0319, 0.3881, 0.6886], ["H", "2i", 0.0631, 1.0079, 0.8997], ["H", "2i", 0.0982, 0.3607, 0.4151], ["H", "2i", 0.1423, 0.323, 0.0466], ["H", "2i", 0.1707, 0.0931, 0.5836], ["H", "2i", 0.2332, 0.9871, 0.076], ["H", "2i", 0.2645, 0.8993, 0.8038], ["H", "2i", 0.2777, 1.0079, 0.3863], ["H", "2i", 0.3891, 0.3628, 0.3887], ["H", "2i", 0.3606, 0.5156, 0.1968], ["H", "2i", 0.4584, 0.1772, 0.2154], ["H", "2i", 0.4227, 0.0832, 0.9145], ["H", "2i", 0.4395, 0.2354, 0.7552], ["O", "2i", 0.3333, 0.4548, 0.5991], ["N", "2i", 0.2322, 0.654, 0.7239], ["N", "2i", 0.406, 0.7608, 0.9571], ["S", "2i", 0.3271, 0.7439, 0.4261]], "relaxed_in": "r²SCAN+rVV10", "starting_structure": "a measured one from the Crystallography Open Database"}, "ground_state": {"method": "r²SCAN+rVV10", "program": "dft", "energy_above_hull_meV_per_atom": 220, "magnetic_order": "none"}, "notes_on_the_results": {"notes": ["By Löwdin's projections, N1's p orbital along the axis of Vzz holds 1.61 electrons, and the two across it 1.17 each on average; N2's p orbital along the axis of Vzz holds 1.61 electrons, and the two across it 1.15 each on average. These counts move charge from anions to cations, so they compare only between sites with like neighbours, and to about 0.03 electron. In our tests such counts followed large changes of a gradient, but not always those of about 10%.", "The remaining notes are on the crystal's structure and ground state.", "Its volume ends 6% smaller than in the measured structure from which it began. The calculation leaves out thermal and zero-point expansion."]}, "run_times": {"this_property": ["r²SCAN+rVV10 single point with electric field gradients (78 atoms, 64 k-points): 54 s on 16 vCPUs (Intel Xeon).", "r²SCAN+rVV10 single point (78 atoms, 64 k-points): 95 s on 16 vCPUs (Intel Xeon).", "Together these used 40 vCPU-minutes."]}}